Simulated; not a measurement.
{"formula": "Na3Fe(CO3)(PO4)", "space_group": "P2_1/m", "property": "surface energy and band edges", "of": {"face": "(0 0 1)", "termination": "NaO, with C at 1.27 Å and O at 1.86 Å beneath it as cut"}, "method": {"name": "r²SCAN+U (U = 2.5 eV on Fe) on a slab, with HSE06 for the band edges that are marked so", "program": "dft", "known_error": "Magnets with a gap are untested, and on ten faces of other crystals ionisation energies were on average 0.8 eV too low in r²SCAN and 0.4 eV off in HSE06, and up to 1.7 and 1.1 too low. No slab in those tests had a U."}, "notes": ["The slab was started in the crystal's magnetic order, and no other was tried at the face.", "The band edges are the crystal's own, and leave out the face's states in the gap.", "The moments are sizes, for each element's outermost atoms, however deep those lie. Each is within a sphere whose radius is about 0.4 of its atom's shortest bond, so a change in that bond at the face changes the value by that alone.", "The cut isn't flat, but goes round some atoms.", "The cut breaks 23.7 Na–O (2.30 to 2.45 Å) bonds per nm², besides 23.7 Na–C (3.29 to 3.32 Å) contacts, for the two new faces together.", "In the slab's middle, the orbitals that have a U started from the crystal's own filling. Near its faces they went on from a thinner slab's, which had started from that too. The free atoms were slightly shaken. The outer ions' other fillings weren't searched, and one may lie lower.", "The slab is bare and stoichiometric. A learned potential (PET-OMat) chose its cut and starting positions, from which r²SCAN+U relaxed it, with its middle held. A reconstruction may have been missed.", "The remaining notes are on the crystal's structure and ground state.", "In our tests on oxides, the gap in r²SCAN with a U missed measured ones by 0.5 eV on average, and was about as often too wide as too narrow.", "r²SCAN+U can choose the wrong magnetic order, or give one to a crystal that really has none."], "caution": "Some of these results are doubtful; see the notes after them.", "values": {"surface_energy_J_per_m2": 0.68, "ionisation_energy_eV": 3.31, "electron_affinity_eV": -0.17, "ionisation_energy_hse06_eV": 3.57, "electron_affinity_hse06_eV": -0.47, "gap_at_face_eV": 2.48, "empty_surface_states_below_conduction_bottom_eV": 1.0, "tensile_surface_stress_averaged_over_directions_N_per_m": 0.6, "outer_atoms_move_out_from_slab_middle_A": {"O": 0.0, "Na": -0.14}, "moment_within_spheres_of_topmost_atoms_μB": {"Fe": 3.45}, "their_moment_within_spheres_in_the_crystal_μB": {"Fe": 3.46}}, "structure": {"cell": {"a": 5.137, "b": 6.559, "c": 8.983, "beta": 89.43}, "sites": [["Na", "2e", 0.2337, 0.25, 0.4179], ["Na", "4f", 0.2499, 0.5007, 0.7626], ["Fe", "2e", 0.7803, 0.25, 0.853], ["C", "2e", 0.7266, 0.25, 0.5585], ["P", "2e", 0.3001, 0.25, 0.0874], ["O", "2e", 0.1659, 0.25, 0.9361], ["O", "2e", 0.5172, 0.25, 0.6388], ["O", "2e", 0.5987, 0.25, 0.0644], ["O", "2e", 0.7144, 0.25, 0.4159], ["O", "2e", 0.9499, 0.25, 0.6234], ["O", "4f", 0.222, 0.0621, 0.1825]], "relaxed_in": "r²SCAN+U (U = 2.5 eV on Fe)", "starting_structure": "a measured one from the Crystallography Open Database", "slab": {"atoms": 156, "thickness_A": 26.9, "surface_cell": {"a": 8.33, "b": 8.33, "gamma": 103.9}}}, "ground_state": {"method": "r²SCAN+U", "program": "dft", "energy_above_hull_meV_per_atom": 0, "magnetic_order": "antiferromagnetic"}, "notes_on_the_results": {"notes": ["Those differ slightly, which adds to the error of any difference between the runs, and can by itself fail a check.", "The lowest of the face's empty states lies only 0.83 eV under the vacuum level, and so may reach well outside the face.", "In HSE06 the crystal and the slab may have their open shells in different states, so its band edges are less sure."]}, "run_times": {"this_property": ["The learned potential PET-OMat, first guess at the structure, which DFT may not use (52 atoms): 19 s on 4 vCPUs (AMD EPYC).", "The learned potential PET-OMat, screening and relaxations of candidate slabs, 6 runs: from 8 s (at most 96 atoms) to 24 min (at most 200 atoms, 10 faces) on 16 vCPUs (AMD EPYC), summing to 36 min.", "r²SCAN+U relaxation in a fixed cell, 10 runs (spin-polarised): from 1.8 min (52 atoms, 24 k-points, 6 steps) to 40 min (208 atoms, 4 k-points, cell with vacuum, 9 steps) on 16 vCPUs (Intel Xeon), summing to 2.3 h.", "r²SCAN+U single point, 15 runs (spin-polarised): from 28 s (52 atoms, 3×3×3 k-mesh) to 9.1 min (156 atoms, 9 k-points, cell with vacuum) on 16 vCPUs, summing to 46 min.", "r²SCAN+U single point with band energies, 6 runs (spin-polarised): from 21 s (52 atoms, 12 k-points, bands at 1 k-point) to 26 min (208 atoms, 6 k-points, bands at 17 k-points, cell with vacuum) on 16 vCPUs (Intel Xeon), summing to 61 min.", "HSE06 single point with band energies (52 atoms, 12 k-points, bands at 3 k-points, spin-polarised): 2.4 min on 32 vCPUs (Intel Xeon).", "HSE06 single point, 2 runs (spin-polarised, cell with vacuum): 2.1 h (104 atoms, 4 k-points) and 7.0 h (156 atoms, 2 k-points) on 32 vCPUs (Intel Xeon).", "r²SCAN+U relaxation in a fixed cell, with its SCF unconverged (104 atoms, 4 k-points, spin-polarised, cell with vacuum): 23 min on 16 vCPUs (Intel Xeon).", "r²SCAN+U relaxation in a fixed cell (104 atoms, 4 k-points, spin-polarised, cell with vacuum, 7 steps): 2.2 h on 32 vCPUs (Intel Xeon).", "HSE06 single point, unfinished, 2 runs (104 atoms, 4 k-points, spin-polarised, cell with vacuum): 13 to 19 h each on 32 vCPUs (Intel Xeon).", "Together these used 1445 vCPU-hours.", "These runs were for 4 cuts of its faces together."]}}